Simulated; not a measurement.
{"formula": "AgZn6Al2", "space_group": "C2/m", "property": "relaxed structure and formation energy", "method": {"name": "r²SCAN", "program": "dft", "known_error": "On alloys and other crystals with few anions or none in our tests, it missed measured formation enthalpies by 0.05 eV per atom and volumes by 1.5% on average. Its competing phases and elements may have used any of our builds. Put on one zero, their energies agreed within 0.13 meV per atom in nine of ten, but about one magnetic run in fifty ended in another state."}, "notes": ["A learned potential took the relaxation's first steps, and DFT finished it. No distortion of lower symmetry was looked for, except any that an order of spins or orbitals brings, so the crystal may be unstable against one.", "The hull is built from a list of measured and predicted phases of these elements, in the same method. Most of those were relaxed by a learned potential and then loosely by DFT, which in a few left the potential's cell as it was.", "In our tests the cohesive energies of 22 transition metals missed by 0.4 eV per atom on average, and a compound carries its elements' errors in proportion.", "The states at the Fermi level are averaged over about 0.1 eV.", "A label such as Zn1 counts that element's sites, in the structure's order.", "The formation energy is relative to fcc Ag, hcp Zn and fcc Al.", "Our list of phases has no other structure of this formula, so none was compared."], "structure": {"cell": {"a": 6.956, "b": 11.529, "c": 4.135, "beta": 119.18}, "sites": [["Ag", "2a", 0, 0, 0], ["Zn", "4i", 0.3424, 0, 0.6731], ["Zn", "8j", 0.1587, 0.3462, 0.8335], ["Al", "4h", 0, 0.1485, 0.5]], "relaxed_in": "r²SCAN", "before_relaxation": {"source": "a calculated one from the Alexandria database", "space_group": "C2/m", "cell": {"a": 6.895, "b": 11.855, "c": 4.151, "beta": 118.13}, "sites": [["Ag", "2a", 0, 0, 0], ["Zn", "4i", 0.3425, 0, 0.6723], ["Zn", "8j", 0.1603, 0.3445, 0.8322], ["Al", "4h", 0, 0.1503, 0.5]]}}, "values": {"formation_energy_eV_per_atom": 0.024, "energy_above_hull_meV_per_atom": 45, "cohesive_energy_eV_per_atom": 2.07, "band_gap_eV": 0.0, "states_at_fermi_level_per_eV_per_atom": 0.21, "unenhanced_sommerfeld_coefficient_mJ_per_K2_per_mol_of_atoms": 0.48, "density_g_per_cm3": 6.36, "volume_Å3_per_atom": 16.09, "magnetic_order": "none", "dimensions_of_bonding": 3, "is_polar": false, "nearest_neighbours_Å": {"Zn–Zn": 2.52, "Zn–Al": 2.61, "Ag–Zn": 2.64}, "neighbours": {"Ag": "6 Zn (2 at 2.64 and 4 at 2.77 Å) and 4 Al at 2.68 Å", "Zn1": "8 Zn (7 at 2.52 to 2.74 and 1 at 3.15 Å), 1 Ag at 2.64 Å and 2 Al at 2.73 Å", "Zn2": "6 Zn (5 at 2.56 to 2.74 and 1 at 3.12 Å), 3 Al (1 at 2.61, 1 at 2.62 and 1 at 3.28 Å) and 1 Ag at 2.77 Å", "Al": "8 Zn (6 at 2.61 to 2.73 and 2 at 3.28 Å) and 2 Ag at 2.68 Å"}, "shortest_distances_of_other_pairs_Å": {"Al–Al": 3.42}, "lowest_mixture_of_other_formulas": [{"formula": "AgZn5", "space_group": "P-62m", "share_of_atoms": 0.667, "formation_energy_eV_per_atom": -0.032, "structure_is_from": "OQMD"}, {"formula": "Al", "share_of_atoms": 0.222}, {"formula": "Zn", "share_of_atoms": 0.111}], "energy_above_that_mixture_meV_per_atom": 45}, "notes_on_the_results": {"notes": ["No lower state came from starting with parallel spins."]}, "run_times": {"relaxation_and_ground_state": ["The learned potential PET-MAD, first guess at the structure, which DFT may not use (9 atoms): 14 s on 4 vCPUs (AMD EPYC).", "r²SCAN single point, 4 runs (9 atoms): from 8 s (60 k-points, spin-polarised) to 16 s (216 k-points, spin-polarised, light settings) on 4 vCPUs (AMD EPYC), summing to 46 s.", "r²SCAN single point (9 atoms, 648 k-points): 7 s on 16 vCPUs (AMD EPYC).", "r²SCAN relaxation, 2 runs (9 atoms): 16 s (280 k-points, 12 steps) and 17 s (648 k-points, 4 steps) on 16 vCPUs (AMD EPYC).", "r²SCAN single point with band energies (9 atoms, 320 k-points, bands at 447 k-points): 16 s on 16 vCPUs (AMD EPYC).", "Together these used 19 vCPU-minutes."]}}